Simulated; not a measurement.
{"formula": "K3NaBe2F8", "space_group": "P-3m1", "property": "lattice thermal conductivity", "of": {"temperature_K": 300}, "method": {"name": "harmonic phonons by finite displacements in r²SCAN", "program": "Our DFT code for the forces and phonopy 4.13 for the interpolation, with our own scripts for the force constants and sums", "known_error": "In our tests of r²SCAN, 11 of 136 crystals with a measured structure had an imaginary mode, and in 7 crystals whose lowest mode was at 20i to 73i cm⁻¹, VASP's lay within 9 cm⁻¹ of it."}, "notes": ["The remaining notes are on the crystal's structure and ground state.", "The gap of a halide in r²SCAN is typically 25 to 35% too narrow, by our tests."], "caution": "Some of these results are doubtful; see the notes after them.", "values": {"conductivity_W_per_m_K": null}, "structure": {"cell": {"a": 5.572, "c": 7.141}, "sites": [["K", "1a", 0, 0, 0], ["K", "2d", "1/3", "2/3", 0.3356], ["Na", "1b", 0, 0, 0.5], ["Be", "2d", "1/3", "2/3", 0.7736], ["F", "2d", "1/3", "2/3", 0.9848], ["F", "6i", 0.1831, 0.8169, 0.6903]], "relaxed_in": "r²SCAN", "starting_structure": "a calculated one from the Materials Project"}, "ground_state": {"method": "r²SCAN", "program": "our DFT code", "energy_above_hull_meV_per_atom": 0, "magnetic_order": "none"}, "notes_on_the_results": {"notes": ["No conductivity was calculated, since the Boltzmann equation needs every phonon to be real.", "There are imaginary modes at 2 of the 4 wavevectors that were calculated. The lowest calculated mode is 38i cm⁻¹ at A. It has 61% of its kinetic energy on F and 39% on K. So the crystal would distort at 0 K, unless zero-point motion prevents it. Heat can make such a structure stable, which harmonic phonons can't show."]}, "run_times": {"this_property": ["Our DFT code, r²SCAN single point, 15 runs (14 atoms, 4×4×4 k-mesh): 13 to 26 s each on 4 vCPUs (Intel Xeon), summing to 4.6 min.", "Our DFT code, r²SCAN single point, 34 runs (28 atoms, 32 k-points): 10 to 19 s each on 16 vCPUs (Intel Xeon), summing to 7.6 min.", "Our DFT code, r²SCAN DFPT permittivity and Born charges with their ground state (14 atoms, 4×4×4 k-mesh, further k-points of its own for the field's response): 11 s on 16 vCPUs (Intel Xeon).", "phonopy, phonon spectrum and thermal properties from given force constants (14 atoms): 10 s on 4 vCPUs (Intel Xeon).", "phonopy, phonon density of states from given force constants (14 atoms): 3 s on 4 vCPUs (AMD EPYC).", "Together these used 2.4 vCPU-hours."]}}